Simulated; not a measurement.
{"formula": "LaCrGe3", "space_group": "P6_3/mmc", "property": "altermagnetism and spin splitting", "method": {"name": "r²SCAN", "program": "dft", "known_error": "Its classing of a given order agreed with a second analysis for all 137 antiferromagnets in our tests, so it is as sure as the calculated order and structure."}, "notes": ["In the calculated order, spins are opposed in half of the Cr–Cr pairs at 2.98 Å. The real crystal's pattern can be another.", "The remaining notes are on the crystal's structure and ground state.", "r²SCAN puts the magnetic metals Cr, Fe and Co too low in energy beside many of their compounds, so one that has been made can seem unstable, most of all where that element is among its competing phases.", "r²SCAN can give a metal moments that are too large, or that the real one lacks, and can choose the wrong order."], "caution": "The crystal's structure or ground state is in some doubt; see the notes after the results.", "structure": {"cell": {"a": 6.199, "c": 5.958}, "sites": [["La", "2c", "1/3", "2/3", 0.25], ["Cr", "2a", 0, 0, 0], ["Ge", "6h", 0.8044, 0.6088, 0.25]], "relaxed_in": "r²SCAN", "starting_structure": "a measured one from the Crystallography Open Database"}, "values": {"is_altermagnet": false, "largest_spin_moment_within_a_sphere_μB": 2.79, "best_other_order_less_best_altermagnet_meV_per_magnetic_atom": -81}, "measured": ["Measured: ordered moment 1.22 μB (for Cr, by neutron diffraction).", "Measured: ordered moment 1.22 μB (hexagonal BaNiO3-type, for Cr, neutron diffraction)."], "ground_state": {"method": "r²SCAN", "program": "dft", "energy_above_hull_meV_per_atom": 4, "magnetic_order": "antiferromagnetic"}, "notes_on_the_results": {"notes": ["It isn't an altermagnet, since a translation takes one spin's atoms to the other's, which makes the two spins' bands the same at every k-point. Of the orders that were searched, the best altermagnet lies 81 meV per Cr higher.", "The remaining notes are on the crystal's structure and ground state.", "In its magnetic order, a distortion shifts atoms by up to 0.01 Å, which is averaged out in the structure that is given."]}}